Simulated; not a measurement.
{"formula": "SrIn2O4", "space_group": "Pnma", "property": "the gap's shift by zero-point motion and by warming, and its slope", "method": {"name": "the gap with temperature, starting from the crystal as relaxed in r²SCAN", "program": "VASP 6.6.1; our DFT code; the learned potential PET-OMAD; the learned potential PET-MAD", "settings": {"functional": "r2SCAN"}, "run_in": "r²SCAN", "by_quantity": ["band gap: r²SCAN's gap plus its shift to 300 K, by r²SCAN's harmonic phonons, and in part a learned potential's expansion of a structure that it relaxed and DFT didn't", "slope of the gap with temperature, zero-point shift of the gap: r²SCAN's harmonic phonons, and in part a learned potential's expansion of a structure that it relaxed and DFT didn't"], "in_general": "Second-order perturbation theory (Allen, Heine and Cardona, non-adiabatic) shifts the ground state's band edges by PBEsol's or r²SCAN's harmonic phonons, corrected for long polar waves. Thermal expansion comes from a learned potential, which relaxes the crystal itself, and its effect from the ground state's method. Anharmonicity, spin–orbit coupling and excitons are omitted. PBE's zero-point shifts mostly lie within 25% of measured ones (Miglio and others, 2020), and slopes are usually too gentle. A run that names no functional takes r²SCAN where the tool allows that for the crystal, and otherwise PBEsol. In our tests on 15 crystals, r²SCAN's zero-point shifts were 40% over measured ones at the median. PBEsol's shifts are ABINIT's or Quantum ESPRESSO 7.5's, with our own pseudopotentials. r²SCAN's are VASP's, from displaced supercells. Our scripts join the sums and work out α, the expansion, supercells' force constants and, outside ABINIT, the longest waves."}, "caution": "Some of these results are doubtful; see the notes after them.", "values": {"zero-point_shift_of_the_gap_with_r²SCAN's_phonons_in_meV": -451, "shift_of_the_gap_at_300_K_from_the_static_crystal's_with_r²SCAN's_phonons_in_meV": -593, "change_of_the_gap_with_temperature_near_300_K_with_r²SCAN's_phonons_in_meV/K": -0.819, "change_of_the_gap_with_temperature_near_300_K_at_a_fixed_lattice_with_r²SCAN's_phonons_in_meV/K": -0.514, "zero-point_shift_of_the_gap_at_a_fixed_lattice_with_r²SCAN's_phonons_in_meV": -394, "shift_of_the_gap_at_300_K_at_a_fixed_lattice_with_r²SCAN's_phonons_in_meV": -476, "band_gap_at_300_K_with_r²SCAN's_phonons_in_eV": 2.0, "Fröhlich_coupling_α_of_the_more_strongly_coupled_carrier_with_r²SCAN's_phonons": 6.9}, "structure": {"cell": {"a": 9.85, "b": 3.276, "c": 11.531}, "sites": [["Sr", "4c", 0.2442, 0.25, 0.1526], ["In", "4c", 0.0695, 0.25, 0.3887], ["In", "4c", 0.0812, 0.25, 0.8939], ["O", "4c", 0.0805, 0.25, 0.5745], ["O", "4c", 0.2933, 0.25, 0.8334], ["O", "4c", 0.3792, 0.25, 0.5211], ["O", "4c", 0.4773, 0.25, 0.2828]], "relaxed_in": "r²SCAN", "starting_structure": "a measured one from the Crystallography Open Database"}, "notes_on_the_results": {"notes": ["The gap with temperature, by the non-adiabatic theory of Allen, Heine and Cardona in VASP, with r²SCAN's electrons and harmonic phonons in the ground state's own cell. Between the ground state's band edges this calculation has a gap of 2.59 eV.", "At a fixed lattice, zero-point motion moves the valence edge (at a point near k = (0, 0.19, 0.41)) by +277 meV and the conduction edge (at Γ) by −116, and so the gap by −394. At 300 K these are +327, −149 and −476 meV.", "For comparison, the long-range field of polar phonons alone would bind a hole by 434 meV (α = 6.9, with ⟨√m⟩² = 8 electron masses), and an electron by 80 meV (α = 1.3, with ⟨√m⟩² = 0.27 electron masses). That is Fröhlich's αħω, with ε∞ = 4.2, ε₀ = 13.2 and a mean polar phonon of 63 meV. The Born charges and ε∞ are by perturbation theory in our DFT code, with r²SCAN.", "The phonons' mean energy is 37 meV. The atoms' root mean square displacements along one axis at 0 and 300 K are, in pm: O 5.5 and 7.6; Sr 3.8 and 7.3; In 3.2 and 6.3.", "The thermal expansion is by the quasi-harmonic approximation to first order, in the learned potential PET-OMAD, on a structure that the potential relaxed and DFT didn't. Put on the ground state's own cell, it changes the volume by +0.90% at 0 K and +1.80% at 300 K, by which temperature it has changed a by +1.04%, b by +0.72% and c by +0.03%. In r²SCAN that moves the gap by −58 and −117 meV, with a slope of −0.305 meV/K near 300 K. A second learned potential, PET-MAD, gives its own expansion, likewise of a structure that it relaxed, by which the gap in r²SCAN moves by −42 and −72 meV, with a slope of −0.169 meV/K. Such potentials' expansions are typically 10 to 20% off measurement, and they often err on which axis expands more.", "In all, the gap lies −451 meV from the static crystal's at 0 K, and −593 meV at 300 K. Near 300 K it changes by −0.819 meV/K: −0.514 by vibrations and −0.305 by expansion. With r²SCAN's static gap of 2.59 eV, that leaves 2.00 eV at 300 K.", "The phonons were calculated in one supercell, of 84 atoms and with one wave vector for its electrons, and interpolated to a mesh of 8×22×8, with a correction for longer polar waves. Halving that mesh moves the shifts at 0 and 300 K by 17 and 15 meV, and the slope by 0.01 meV/K. Another valley lies close to the valence edge, and may shift differently. A hole couples so strongly that it may well trap itself, which this theory leaves out. The sum's broadening, of 20 meV, makes the polar phonons' part of the slope a tenth or two too steep."], "on_the_method": {"caveats": ["Another valley lies close to the valence edge, and may shift differently. A hole couples so strongly that it may well trap itself, which this theory leaves out.", "A second learned potential, PET-MAD, gives its own expansion, likewise of a structure that it relaxed, by which the gap in r²SCAN moves by −42 and −72 meV, with a slope of −0.169 meV/K. Such potentials' expansions are typically 10 to 20% off measurement, and they often err on which axis expands more."]}}, "run_times": {"this_calculation": ["Our DFT code, r²SCAN single point (28 atoms, 48 k-points): 11 s on 4 vCPUs (AMD EPYC).", "Our DFT code, r²SCAN single point, 7 runs (28 atoms, 108 k-points): 7 to 13 s each on 16 vCPUs, summing to 65 s.", "Our DFT code, r²SCAN DFPT permittivity and Born charges with their ground state (28 atoms, 48 k-points, further k-points of its own for the field's response): 88 s on 16 vCPUs (AMD EPYC).", "The learned potential PET-OMAD, relaxation, and quasi-harmonic phonons in supercells (28-atom unit cell): 9.2 min on 4 vCPUs (AMD EPYC).", "Our DFT code, r²SCAN single point with band energies, 8 runs (28 atoms, 24 k-points): from 6 s (bands at 17 k-points) to 43 s (bands at 38 k-points) on 16 vCPUs, summing to 1.7 min.", "Our DFT code, r²SCAN single point with band energies, 2 runs (28 atoms, 24 k-points): 9 s (bands at 1 k-point) and 13 s (bands at 16 k-points) on 4 vCPUs (AMD EPYC).", "The learned potential PET-MAD, relaxation, and quasi-harmonic phonons in supercells (28-atom unit cell): 11 min on 4 vCPUs (AMD EPYC)."]}}